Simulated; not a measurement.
{"formula": "Mg6Ge2Si", "space_group": "Immm", "property": "Seebeck coefficient against doping and temperature", "of": {"carriers": "holes"}, "method": {"name": "Boltzmann equation at a constant relaxation time, on r²SCAN's bands with spin–orbit coupling", "program": "The DFT code and BoltzTraP2 26.3.1", "known_error": "In our tests on 18 doped crystals with gaps under 1 eV in r²SCAN, it missed 76 measured coefficients by 24 μV/K in the median, and nine in ten by under 100."}, "notes": ["BoltzTraP2 interpolated the bands from 578 k-points that symmetry leaves distinct, and misses further points near the edges by about 3 meV.", "The undoped values hang on the gap, and the coefficient above all on the assumption that electrons and holes have the same relaxation time. At 300 K they hold only for a perfect crystal, since a real one's defects can outnumber so few carriers.", "Each mass is that of one parabolic band with as many holes and the same conductivity or Seebeck coefficient. Those are of the holes alone, and count the undoped crystal's own among them.", "The values without an axis are for grains of all orientations side by side.", "While one sign of carrier conducts, the coefficient depends on how the relaxation time changes with energy, and not on its length. The second set of values has scattering in proportion to the density of states, which in doped crystals missed measurements by more, nearly always falling short, and sometimes had the wrong sign.", "The highest power factor is sought among the dopings of 10¹⁷ to 10²¹ per cm³ that give the coefficient the carriers' own sign, and leave the Fermi level within 0.5 eV of the gap.", "Doping only moves the Fermi level in the static crystal's bands, which is crude at 10²¹ per cm³. Phonon drag and polarons are left out, and whether the crystal can be so doped or so heated isn't calculated."], "caution": "Some of these results are doubtful; see the notes after them.", "structure": {"cell": {"a": 4.495, "b": 6.357, "c": 13.485}, "sites": [["Mg", "4g", 0, 0.2509, 0], ["Mg", "8l", 0, 0.2495, 0.3338], ["Ge", "4i", 0, 0, 0.1667], ["Si", "2c", 0.5, 0.5, 0]], "relaxed_in": "r²SCAN", "starting_structure": "a calculated one from the Materials Project"}, "values": {"net_doping_per_cm3": [1e+18, 1e+19, 1e+20, 1e+21], "seebeck_coefficient_microvolt_per_K": {"300 K": [524, 330, 159, 47], "600 K": [113, 408, 244, 89], "900 K": [-19, 146, 287, 125]}, "seebeck_coefficient_with_scattering_by_density_of_states_microvolt_per_K": {"300 K": [430, 242, 101, 30], "600 K": [-162, 292, 181, 59], "900 K": [-178, -75, 208, 85]}, "seebeck_coefficient_by_axis_microvolt_per_K": {"a": {"300 K": [522, 329, 158, 47], "600 K": [115, 408, 244, 90], "900 K": [-19, 146, 287, 125]}, "b": {"300 K": [527, 333, 160, 47], "600 K": [111, 408, 244, 89], "900 K": [-22, 143, 286, 124]}, "c": {"300 K": [524, 330, 159, 47], "600 K": [112, 408, 245, 89], "900 K": [-16, 148, 287, 124]}}, "conductivity_over_relaxation_time_1e18_per_ohm_m_s": {"300 K": [0.062, 0.62, 6.2, 59], "600 K": [0.2, 0.63, 6.1, 58], "900 K": [1.3, 1.4, 6.0, 57]}, "conductivity_over_relaxation_time_by_axis_1e18_per_ohm_m_s": {"a": {"300 K": [0.063, 0.63, 6.2, 59], "600 K": [0.2, 0.64, 6.1, 59], "900 K": [1.3, 1.4, 6.1, 58]}, "b": {"300 K": [0.061, 0.61, 6.2, 59], "600 K": [0.2, 0.63, 6.1, 58], "900 K": [1.3, 1.4, 6.0, 57]}, "c": {"300 K": [0.061, 0.61, 6.1, 59], "600 K": [0.19, 0.63, 6.0, 58], "900 K": [1.3, 1.4, 6.0, 57]}}, "undoped_seebeck_coefficient_microvolt_per_K": {"300 K": -165, "600 K": -66, "900 K": -38}, "undoped_seebeck_coefficient_with_scattering_by_density_of_states_microvolt_per_K": {"300 K": -449, "600 K": -266, "900 K": -186}, "undoped_seebeck_coefficient_by_axis_microvolt_per_K": {"a": {"300 K": -157, "600 K": -63, "900 K": -39}, "b": {"300 K": -175, "600 K": -68, "900 K": -42}, "c": {"300 K": -163, "600 K": -66, "900 K": -35}}, "undoped_conductivity_over_relaxation_time_1e18_per_ohm_m_s": {"300 K": 0.0014, "600 K": 0.2, "900 K": 1.3}, "undoped_conductivity_over_relaxation_time_by_axis_1e18_per_ohm_m_s": {"a": {"300 K": 0.0014, "600 K": 0.2, "900 K": 1.4}, "b": {"300 K": 0.0014, "600 K": 0.2, "900 K": 1.4}, "c": {"300 K": 0.0014, "600 K": 0.19, "900 K": 1.3}}, "undoped_carriers_of_each_sign_per_cm3": {"300 K": 8400000000000000.0, "600 K": 1.3e+18, "900 K": 9.1e+18}, "fermi_level_below_the_valence_band_top_eV": {"300 K": [-0.08, -0.02, 0.06, 0.25], "600 K": [-0.2, -0.11, 0.02, 0.24], "900 K": [-0.23, -0.19, -0.04, 0.23]}, "conductivity_mass_in_electron_masses": {"300 K": [0.46, 0.46, 0.46, 0.48], "600 K": [0.46, 0.46, 0.46, 0.48], "900 K": [0.47, 0.47, 0.47, 0.49]}, "seebeck_mass_in_electron_masses": {"300 K": [1.3, 1.3, 1.4, 1.6], "600 K": [1.5, 1.5, 1.5, 1.6], "900 K": [1.5, 1.5, 1.5, 1.6]}, "highest_power_factor_over_relaxation_time_1e10_W_per_m_K2_s": {"300 K": 17, "600 K": 50, "900 K": 89}, "doping_at_that_power_factor_per_cm3": {"300 K": 2e+20, "600 K": 5e+20, "900 K": 9e+20}, "seebeck_coefficient_at_that_power_factor_microvolt_per_K": {"300 K": 111, "600 K": 129, "900 K": 134}, "gap_of_these_bands_eV": 0.39}, "ground_state": {"method": "r²SCAN", "program": "dft", "energy_above_hull_meV_per_atom": 0, "magnetic_order": "none"}, "notes_on_the_results": {"notes": ["The undoped crystal's own electrons and holes change the coefficient by 10 μV/K or more up to 10¹⁹ per cm³ at 600 K and up to 10²⁰ at 900 K, and the second set's often at heavier doping and lower temperature too. Those values, of which some even have their sign reversed, hang on the gap, and on giving electrons and holes the same relaxation time. r²SCAN usually makes a gap too narrow. HSE06 gives these bands a gap of 0.47 eV.", "The bands have a gap of 0.39 eV, against a gap of 0.43 eV without spin–orbit coupling.", "Within 0.3 eV of their top, the valence bands have maxima at Γ (one valley, shared by 2 bands) and at Γ (one valley, 0.14 eV lower).", "The remaining notes are on the crystal's structure and ground state.", "In r²SCAN, a gap as narrow as this crystal's is often half the real one, or less."]}, "run_times": {"this_property": ["r²SCAN+SOC single point with band energies, 4 runs (9 atoms, 120 k-points): from 11 s (bands at 42 k-points) to 39 s (bands at 254 k-points) on 16 vCPUs (AMD EPYC), summing to 91 s.", "BoltzTraP2, band interpolation and Boltzmann transport (9 atoms, 9 bands, 578 irreducible k-points): 16 s on 4 vCPUs (AMD EPYC).", "BoltzTraP2, band interpolation and search for valleys (9 atoms, 9 bands, 578 irreducible k-points): 12 s on 4 vCPUs (AMD EPYC).", "Together these used 26 vCPU-minutes."]}}